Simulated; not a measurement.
{"formula": "Sr2GeO4", "space_group": "Fddd", "property": "point defect", "of": {"defect": "Tb on Sr's site"}, "method": {"name": "HSE06 supercell at one k-point, with the atoms held where r²SCAN left them after a search in PBEsol, and corrected for its size, with the 4f electrons of Tb held in the core, as many as Tb³⁺ has", "program": "VASP 6.6.1, with our DFT code for the band gap and the permittivities, and pydefect 0.10.1 for the correction", "known_error": "This sort of defect wasn't checked systematically, but donors' levels deeper than 0.1 eV were 0.3 eV from measured ones on average, and anion vacancies' 0.5 eV; any level at which the 4f shell of Tb gains or loses an electron is missing, and so is any charge that needs one."}, "notes": ["Charges from +1 to −1 were calculated, in a supercell of 56 atoms whose images lie 10.5 Å apart. There, at one mean-value k-point, away from Γ, VASP relaxed eleven defect structures with PBEsol, and then, with r²SCAN, the best at each charge that the defect held. A relaxation stops, often at its first step in the second functional, once it is predicted to gain under 4 meV more in the first or 8 meV in the second, and that gain is counted. One that runs out of steps may have up to 50 meV left. The size correction (after Kumagai and Oba) uses a static permittivity of 7.5 to 9.4 by axis.", "This Tb has its usual valence at a charge of +1, so at −1 the last electrons may be trapped on the host's atoms beside it. Only the nearest neighbours are listed, so longer bonds may be left out.", "The remaining notes are on the crystal's structure and ground state.", "The gap in r²SCAN is typically 20 to 30% too narrow, by our tests."], "caution": "Some of these results are doubtful; see the notes after them.", "structure": {"origin_choice": 2, "cell": {"a": 6.574, "b": 10.463, "c": 13.05}, "sites": [["Sr", "16f", 0.125, 0.439, 0.125], ["Ge", "8a", 0.125, 0.125, 0.125], ["O", "32h", 0.0327, 0.2689, 0.4441]], "relaxed_in": "r²SCAN", "starting_structure": "a calculated one from the Alexandria database"}, "values": {"host_band_gap_eV": 5.23, "stable_charges": null, "transition_levels": [{"charges": "+1/-1", "above_valence_band_eV": null, "below_conduction_band_eV": null}]}, "ground_state": {"method": "r²SCAN", "program": "our DFT code", "energy_above_hull_meV_per_atom": 22, "magnetic_order": "none"}, "notes_on_the_results": {"notes": ["VASP then ran HSE06 on three of the defect's structures and on the perfect cell, with the atoms held. Those are the states that were stable in r²SCAN or might become so, and the hybrid hasn't tested any other charge. The valence-band top is the perfect cell's highest level, moved by r²SCAN's step from its k-point to the true top, and the gap of 5.2 eV is HSE06's by our DFT code.", "As the Fermi level rises through the gap, the defect's charge seems to go from +1 to −1. (+1/−1) isn't settled: at a charge of 0, the study in r²SCAN, with self-interaction taken out, traps its electron, and the hybrid binds it less than that study does, and by under 0.6 eV if at all, on a structure from that study. Whatever that state's energy, the charges +1 and −1 cross 4.91 eV above the valence-band top and 0.33 eV below the conduction-band bottom, so the donor level is at least that deep. The charge of −1 may not be stable at all, since the state at a charge of 0 may lie lower.", "Counting from the valence-band top, the study from r²SCAN's energies, in the same gap, has (+1/0) at 4.40 eV; (0/−1) unsettled at 5.20 eV. That study's energy at a charge of 0 isn't plain r²SCAN's, whose self-interaction tends to spread a carrier. The trapped electron's energy is taken from its orbital, as calculated in the same structure without that carrier. Not all of that study's levels are settled.", "At a charge of +1, it has 6 O at 2.30 to 2.35 Å, where Sr had 6 O at 2.48 to 2.57 Å. At a charge of −1, it has 6 O at 2.06 to 2.56 Å, where Sr had 6 O at 2.48 to 2.57 Å, and one O atom has moved 1.5 Å off its site.", "With self-interaction taken out, the study in r²SCAN traps an electron 0.83 eV from the conduction-band bottom, at a charge of 0. Methods can differ by half an eV or more on such a carrier, even on one structure.", "The 4f electrons of Tb are held in the core, so any band edge, level or trapping that they would bring is left out. At a charge of −1 the extra electrons spread widely from each of the search's usual starting structures that settled in PBEsol, whose conduction band lies too low. So four distorted starting structures were relaxed again at a k-point where that band lies 0.81 eV higher. The lowest structure that kept those electrons localised was relaxed in r²SCAN at the usual k-point, and kept them there too.", "These further numbers aren't settled. A state at a charge of 0 isn't counted, since a carrier is bound less than in r²SCAN with its self-interaction taken out. If it is counted, then by HSE06's own states, at +1, 0 and −1, the metastable (+1/0) lies 0.06 eV below the conduction-band bottom.", "HSE06 often makes so wide a gap too narrow, by a few tenths of an eV or, in the widest, by over 2 eV, so levels may lie further from one edge or both than is given, and one just inside the true gap may be missed.", "The remaining notes are on the crystal's structure and ground state.", "The crystal lies 22 meV per atom above another structure of this formula, one from the Materials Project in space group Pna2_1."]}, "run_times": {"this_property": ["Our DFT code, r²SCAN single point (14 atoms, 45 k-points): 10 s on 4 vCPUs (AMD EPYC).", "Our DFT code, HSE06 single point with band energies (14 atoms, 3×3×3 k-mesh, bands at 2 k-points): 27 s on 16 vCPUs (AMD EPYC).", "Our DFT code, r²SCAN single point with band energies (14 atoms, 5×5×5 k-mesh, bands at 4 k-points): 11 s on 4 vCPUs (AMD EPYC).", "Our DFT code, r²SCAN DFPT Γ-point phonons, permittivity and Born charges with their ground state (14 atoms, 45 k-points, further k-points of its own for the field's response): 28 s on 16 vCPUs (AMD EPYC).", "pydefect, finite-size charge corrections, 17 runs: 2 to 3 s each on 4 vCPUs, summing to 43 s.", "Its runs, timed or not, include those on the perfect crystal, and the semilocal search for the defect's structures."]}}